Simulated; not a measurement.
{"formula": "Ca3Ge3Mo2O12", "space_group": "Ia-3d", "property": "Bader charges", "method": {"name": "r²SCAN+U (U = 2.7 eV on Mo), with Bader's analysis of the density", "program": "our DFT code", "known_error": "In our tests on over 100 crystals, our DFT code's and VASP's mean charges of an element differed by 0.01 e in the median, and by about 0.3 e at most, in perchlorates, where our DFT code's match a calculation with all the electrons."}, "notes": ["A Bader charge is not an oxidation state: in a salt it's usually smaller, and in an alloy it also counts how the atoms share the space.", "Our own script averages the atoms' charges, and gives any maximum of the density on a bond between two like atoms of a non-metal or metalloid to those atoms.", "The remaining notes are on the crystal's structure and ground state.", "The gap in r²SCAN+U may be too narrow, but a U on Mo or W can also open a gap in a crystal that is really a metal.", "r²SCAN+U can choose the wrong magnetic order, or give one to a crystal that really has none."], "values": {"mean_charges_e": {"Ca": 1.63, "Ge": 2.43, "Mo": 2.01, "O": -1.35}, "mean_basin_volumes_Å3": {"Ca": 11.5, "Ge": 7.9, "Mo": 12.4, "O": 13.7}}, "structure": {"cell": {"a": 12.547}, "sites": [["Ca", "24c", 0.125, 0, 0.25], ["Ge", "24d", 0.375, 0, 0.25], ["Mo", "16a", 0, 0, 0], ["O", "96h", 0.0351, 0.0546, 0.6567]], "relaxed_in": "r²SCAN+U (U = 2.7 eV on Mo)", "starting_structure": "a calculated one from the Alexandria database"}, "ground_state": {"method": "r²SCAN+U", "program": "our DFT code", "energy_above_hull_meV_per_atom": 0, "magnetic_order": "antiferromagnetic"}, "run_times": {"this_property": ["Our DFT code, r²SCAN+U single point with Bader charges (80 atoms, 4×4×4 k-mesh, spin-polarised): 2.0 min on 16 vCPUs (Intel Xeon)."]}}